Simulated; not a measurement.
{"formula": "V3MnRu2", "space_group": "P4/mmm", "property": "electric field gradients and quadrupole couplings", "method": {"name": "r²SCAN", "program": "dft", "known_error": "In our tests on 74 crystals, none a known magnet or with a U, 83 quadrupole couplings lay typically 10% from the measured ones, but small ones can be far off, and in four salts with nearly degenerate d orbitals Fe's Mössbauer splittings were mostly 1.6 to 3 times too large."}, "notes": ["The gradients are for atoms at rest. Vzz is the tensor's principal value of largest size. A coupling is the size of eQVzz/h, for the isotope's tabulated quadrupole moment Q (Stone, IAEA, INDC(NDS)-0833, 2021). A site's number counts its element's sites in the structure's order.", "The gradients are those of the magnetic state, whose order, uneven filling of the orbitals or slight distortion can give a site a gradient or an asymmetry that the structure's symmetry forbids. Where it makes a site's atoms differ, the largest is given. An NQR line leaves out the hyperfine field of that order, which would split it.", "The remaining notes are on the crystal's structure and ground state.", "r²SCAN can give a metal moments that are too large, or that the real one lacks, and can choose the wrong order."], "caution": "Some of these results are doubtful; see the notes after them.", "values": {"sites": {"V1": {"Vzz_1e21_V_per_m2": 0.29, "asymmetry": 0.0, "Vzz_axis": "along c", "isotope": "51V", "quadrupole_coupling_size_MHz": 0.369, "highest_NQR_line_MHz": 0.079}, "V2": {"Vzz_1e21_V_per_m2": 0.19, "asymmetry": 0.0, "Vzz_axis": "along c", "isotope": "51V", "quadrupole_coupling_size_MHz": 0.244, "highest_NQR_line_MHz": 0.052}, "Mn": {"Vzz_1e21_V_per_m2": 0.08, "asymmetry": 0.0, "isotope": "55Mn", "quadrupole_coupling_size_MHz": 0.64, "highest_NQR_line_MHz": 0.192}, "Ru": {"Vzz_1e21_V_per_m2": 0.36, "asymmetry": 0.0, "isotope": "101Ru", "quadrupole_coupling_size_MHz": 3.98, "highest_NQR_line_MHz": 1.19}}}, "structure": {"cell": {"a": 2.986, "c": 8.942}, "sites": [["V", "1a", 0, 0, 0], ["V", "2g", 0, 0, 0.3385], ["Mn", "1d", 0.5, 0.5, 0.5], ["Ru", "2h", 0.5, 0.5, 0.1674]], "relaxed_in": "r²SCAN", "starting_structure": "a calculated one from the Alexandria database"}, "ground_state": {"method": "r²SCAN", "program": "dft", "energy_above_hull_meV_per_atom": 48, "magnetic_order": "ferrimagnetic"}, "notes_on_the_results": {"notes": ["By Löwdin's projections, V1's d orbitals hold 3.81 electrons, and dxy + dx²−y² − (dxz + dyz)/2 − dz² is +0.02, with z along the axis of Vzz; V2's d orbitals hold 3.88 electrons, and dxy + dx²−y² − (dxz + dyz)/2 − dz² is 0.00, with z along the axis of Vzz. These counts move charge from anions to cations, so they compare only between sites with like neighbours, and to about 0.03 electron. A positive imbalance makes Vzz more positive, but uneven p orbitals, which aren't counted, often outweigh it.", "At Mn and Ru, a coarser mesh of k-points may change the gradient by up to a quarter, or by 0.04 × 10²¹ V/m² where it is small."]}, "run_times": {"this_property": ["r²SCAN single point with electric field gradients, 2 runs (6 atoms, spin-polarised): 37 s (2,250 k-points) and 53 s (4,800 k-points) on 16 vCPUs (AMD EPYC).", "r²SCAN single point (6 atoms, 1,152 k-points, spin-polarised): 62 s on 4 vCPUs (AMD EPYC).", "Together these used 28 vCPU-minutes."]}}